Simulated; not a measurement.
{"material": "amorphous Y₀.₈Be₀.₂O₁.₄ on Si", "family": "amorphous insulators on silicon, germanium and other cubic channels", "design": {"channel": "Si", "host": "Y", "guest": "Be", "share": 0.2, "nitrogen": 0}, "what": "band alignment of amorphous Y₀.₈Be₀.₂O₁.₄ and Si(001), as the mean of 10 stacks", "method": "A stack is periodic, with two abrupt interfaces on Si(001), and has no native oxide, interlayer, hydrogen or fixed charge. The insulator has just enough extra anions to take the electrons of the faces' cut bonds. The insulator was melted and quenched between the faces by the learned potential PET-MAD, with every mass set to 25 u, under restraints that keep the channel whole, its back bonds free of anions, the anions apart and the film unpolarised. Then r²SCAN relaxed it for up to about eight steps at one k-point, with the channel's inner planes held, and lined up the two sides by the potentials at their atoms. The insulator's edges are medians over 6 cells of the glass alone, which PET-MAD quenched and r²SCAN relaxed. They are from PBE0 with 1/ε∞ of exact exchange, in one snapshot of PET-MAD's zero-point and 300 K vibrations. The channel's edges are HSE06's at r²SCAN's lattice, with the valence edge raised as spin–orbit coupling raises r²SCAN's. The code is our DFT code, but for the channel's lattice and spin–orbit shift and the glass's ε∞, which are VASP's. The optical permittivity is from r²SCAN in VASP.", "check_against_measurements": {"summary": "This method failed its check, against internal photoemission from one group on 12 channels and photoemission from seven groups on silicon. Between channels, a change in the insulator's conduction edge over the channel's valence edge was 0.68 eV off (root mean square), where 0.5 was allowed and predicting no change gives 0.70. A change of insulator was 0.69 eV off for electrons, against 0.64, and 0.87 for holes, against 0.92. Without silica, both were about twice as far off as predicting no change. Against internal photoemission, the conduction edges of insulators other than silica lay 0.5 eV too low on silicon, on average, and 0.5 eV too high on germanium. Barriers for holes were 0.7 eV too high on average, and Al₂O₃'s and HfO₂'s on silicon 0.9 to 2.3 eV too high. Nine of the alloy channels weren't compared, SiGe among them. The channel's gap, which the barrier for electrons subtracts, is unchecked, as are the density, the permittivity and the bonds.", "properties": {}}, "caveats": ["The potential feels no long-range field, and it sets where the ions near the interface end up, and so the interface's dipole. Melting eight pairs again in r²SCAN moved their mean barriers by up to 0.7 eV, and the standard errors leave that out.", "A stack has a gap if r²SCAN gives it over 0.3 eV at its one k-point. The others are averaged in, and the mean is unsound if they are the majority.", "By our own rule, a cell is partly crystallised if its cations' strongest Bragg peak is over half a perfect crystal's. Glassy ones have 0.15 to 0.4 of it, and some lie between.", "The hybrid's gaps of these glasses can miss those of real films by about 2 eV either way. Silica's is 9.9 eV against a measured 8.9 (Afanas'ev and Stesmans, 2000)."], "against_photoemission": "This very pair wasn't compared. In the check's Y₂O₃ on Si, the insulator's conduction edge over the channel's valence edge is 0.13 eV below the median of 2 series of measurements (whose values span 0.4 eV), and the barrier for holes is 0.14 eV below the median of 2 series of measurements (whose values span 0.8 eV). This design may miss by another amount.", "percent_of_stacks_with_a_gap": 90.0, "channel_gap_ev": 1.117, "values": {"electron_barrier_ev": 2.03, "hole_barrier_ev": 2.875, "insulator_gap_ev": 6.022, "density_g_cm3": 4.808, "optical_permittivity": 3.71}, "standard_errors_of_sampling": {"electron_barrier_ev": 0.082, "hole_barrier_ev": 0.083, "insulator_gap_ev": 0.066, "density_g_cm3": 0.025, "optical_permittivity": 0.025}, "standard_deviation_between_stacks_ev": 0.178, "with_the_glass_edges_from": {"r2scan": {"electron_barrier_ev": 1.442, "hole_barrier_ev": 1.767}, "hse06": {"electron_barrier_ev": 1.699, "hole_barrier_ev": 2.511}, "dielectric_dependent_pbe0_at_rest": {"electron_barrier_ev": 2.099, "hole_barrier_ev": 3.027}}, "partly_crystallised_but_counted_with_the_rest": {"stacks": "0 of 10", "cells_of_the_glass": "0 of 6"}, "definitions": "The barrier for holes is the channel's valence edge less the insulator's, and that for electrons is the insulator's conduction edge less the channel's. By our own rule, the glass's valence edge passes over one filled level for every 20 anions, which in oxides usually puts it 0.2 to 0.7 eV under the highest, and with nitrogen can put it further. Its conduction edge passes over up to as many empty levels that are spread over fewer than ten atoms.", "run_times": ["r²SCAN and HSE06 on the channel's crystal in our DFT code (8 atoms): 26 s on 16 vCPUs (Intel Xeon).", "melt, quench and vibrations of the glass with PET-MAD, 6 runs (108 atoms): 1,020 to 1,304 s each on 4 vCPUs (Intel Xeon).", "r²SCAN relaxation of the glass in our DFT code, 6 runs (108 atoms): 261 to 373 s each on 16 vCPUs (Intel Xeon).", "levels of the glass in our DFT code, once with HSE06 and twice with dielectric-dependent PBE0, 6 runs (108 atoms): 363 to 672 s each on 16 vCPUs (AMD EPYC, Intel Xeon).", "melt and quench of the insulator on the channel with PET-MAD, 10 runs (224 atoms): 457 to 1,661 s each on 16 vCPUs (AMD EPYC, Intel Xeon).", "r²SCAN relaxation of the stack in our DFT code, 10 runs (224 atoms): 122 to 315 s each on 16 vCPUs (AMD EPYC, Intel Xeon)."]}